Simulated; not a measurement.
{"subject": "Segregation of Cu as an interstitial, at charge +1, to the Σ5 (210)[001] symmetric tilt boundary of Si (diamond)", "series": ["Guests as interstitials at the Σ5 (210)[001] symmetric tilt boundary of Si (diamond), in which the guest or its charge changes", "Cu as an interstitial, at charge +1, at the grain boundaries of Si (diamond), in which the boundary changes"], "method": "Plane-wave PAW r²SCAN, at a cutoff of 450 eV, with no spin–orbit coupling, zero-point energy or entropy. The periodic cell has 144 sites and one guest for every 0.99 nm² of the boundary, 10.2 Å from its images. Its size is fixed, and its second boundary is 14.6 Å away. The learned potential PET-MAD proposed forms at the boundary from 94 starts, and another from 206 more. r²SCAN relaxed 27 of those forms, mostly the likeliest to be lowest, and then 9 distortions of its lowest. The perfect crystal, in a cell of 216 sites, was searched likewise. Throughout, the perfect crystal included, the guest is an added atom. It may prefer another sort of site, which isn't compared here. A guest beside a vacancy wasn't tried, and a large one may lie lower there. Relaxations ran to 0.015 eV/Å, looser than the program's default, on 5 k-points with a Gaussian smearing of 0.01 eV. Each energy is a single point, with a search for lower electronic states, extrapolated to no smearing. The other cells' meshes are about as dense. The other methods are such single points on r²SCAN's lowest structures, scaled to their own volume of Si: HSE06 (360 eV, lengths × 0.999), DD-PBE0 (360 eV, lengths × 1.0024) and PBEsol (360 eV, lengths × 0.9978). DD-PBE0 is the dielectric-dependent hybrid, with 8.5% of exact exchange, from r²SCAN's ε∞ of the crystal. The hybrids' search is the program's lighter one, without its test of stability. The cell's charge is fixed, on a uniform background. No energy or level is corrected for its images, whose effect only partly cancels between sites, and the boundary has no space charge of its own. Levels are one-electron energies, averaged over the k-points and counted from the perfect crystal's valence edge in the same method. Up to four near the gap are listed, if they lie in it or have a fifth of their weight near the guest. Neighbours are an element's atoms up to 1.25 times as far as its nearest. A segregation energy is a form's energy less that of the guest's lowest form in the perfect crystal, so a negative one means that the boundary binds it. For that, the perfect crystal's form was copied to places in the middle of a grain of the same cell and relaxed there, and their mean is the zero. The other methods take one copy, and are corrected by how far that lies from the mean in r²SCAN. Whether the guest would dissolve or precipitate isn't tested.", "known_errors": "In our tests on 11 cases in semiconductors, twice the area moved the lowest segregation energy by 0.02 eV on average (5% of the mean size, and at most 0.15 eV). Harder searches on other potentials found a form over 0.05 eV lower, in the bulk or at the boundary, in none of 20 random cases.", "lab_check": "Too few measurements could be compared to pass or fail our segregation energies in semiconductors. The mean error of r²SCAN was 0.62 eV for 3 enthalpies in polycrystalline Si (52% of their size, with all of ours too weakly bound). The median of three of our higher-energy boundaries stood for a polycrystal.", "clean_boundary": {"method": "r²SCAN", "crystal": "diamond", "sigma": 5, "disorientation_deg": 36.87, "energy_J_m2": 0.424, "excess_volume_A": 0.03, "work_of_separation_J_m2": 2.96, "roomiest_hole_radius_A": 2.53, "roomiest_hole_radius_in_the_bulk_A": 2.36, "repeat_in_coincidence_cells": 1, "found_by": "A search of 1,396 trials on interatomic potentials, ranked by the learned PET-MAD, varied the grains' slide, the boundary's number of atoms and its repeat, at the crystal's composition. r²SCAN relaxed the lowest candidates, and this is the lowest of those that ended soundly, or the simplest that ties with it."}, "gap_of_the_perfect_crystal_eV": {"r²SCAN": 0.77, "HSE06": 1.14, "DD-PBE0": 0.99, "PBEsol": 0.47}, "in_the_perfect_crystal": [{"form": "interstitial", "r²SCAN": {"nearest_site_of_the_clean_cell_A": 2.36, "guest_to_neighbours_A": {"Si": [2.43, 2.43, 2.43, 2.43, 2.74, 2.74, 2.74, 2.74, 2.74, 2.74]}, "guest_Voronoi_volume_A3": 15.2, "largest_move_of_the_host_A": 0.07, "guest_Bader_charge_e": 0.21, "levels": [{"eV": 0.75, "filling": 0.0, "share_on_the_guest": 0.09, "share_within_3.2_A": 0.26}]}}], "in_a_grains_middle": [{"form": "interstitial", "r²SCAN": {"nearest_site_of_the_clean_cell_A": 2.3, "guest_to_neighbours_A": {"Si": [2.4, 2.42, 2.44, 2.46, 2.58, 2.65, 2.73, 2.74, 2.86, 2.89]}, "guest_Voronoi_volume_A3": 15.1, "largest_move_of_the_host_A": 0.09, "guest_Bader_charge_e": 0.19, "levels": [{"eV": 0.71, "filling": 0.0, "share_on_the_guest": 0.11, "share_within_3.2_A": 0.35}], "copies_from_their_mean_eV": [-0.01, -0.01, -0.01, 0.01, 0.01, 0.01]}, "HSE06": {"levels": [{"eV": 1.12, "filling": 0.0, "share_on_the_guest": 0.1, "share_within_3.2_A": 0.32}, {"eV": 1.4, "filling": 0.0, "share_on_the_guest": 0.03, "share_within_3.2_A": 0.2}]}}], "at_the_boundary": [{"form": "interstitial, on the plane", "such_places_per_nm2": 3.02, "r²SCAN": {"nearest_site_of_the_clean_cell_A": 2.5, "guest_to_neighbours_A": {"Si": [2.5, 2.51, 2.52, 2.59, 2.6, 2.6, 2.6]}, "guest_Voronoi_volume_A3": 18.0, "largest_move_of_the_host_A": 0.07, "guest_Bader_charge_e": 0.18, "levels": [{"eV": 0.77, "filling": 0.0, "share_on_the_guest": 0.09, "share_within_3.2_A": 0.27}], "segregation_energy_eV": -0.48}, "HSE06": {"levels": [{"eV": 1.16, "filling": 0.0, "share_on_the_guest": 0.08, "share_within_3.2_A": 0.25}]}}, {"form": "interstitial, 1.9 Å from the plane", "such_places_per_nm2": 6.04, "r²SCAN": {"nearest_site_of_the_clean_cell_A": 2.29, "guest_to_neighbours_A": {"Si": [2.38, 2.39, 2.41, 2.42, 2.42, 2.66, 2.94]}, "guest_Voronoi_volume_A3": 16.9, "largest_move_of_the_host_A": 0.1, "guest_Bader_charge_e": 0.09, "levels": [{"eV": 0.73, "filling": 0.0, "share_on_the_guest": 0.12, "share_within_3.2_A": 0.35}], "segregation_energy_eV": -0.3}}, {"form": "interstitial, on the plane", "such_places_per_nm2": 3.02, "r²SCAN": {"nearest_site_of_the_clean_cell_A": 2.33, "guest_to_neighbours_A": {"Si": [2.39, 2.39, 2.47, 2.56, 2.61, 2.67, 2.7]}, "guest_Voronoi_volume_A3": 17.0, "largest_move_of_the_host_A": 0.09, "guest_Bader_charge_e": 0.15, "levels": [{"eV": 0.64, "filling": 0.0, "share_on_the_guest": 0.11, "share_within_3.2_A": 0.37}, {"eV": 0.99, "filling": 0.0, "share_on_the_guest": 0.04, "share_within_3.2_A": 0.21}], "segregation_energy_eV": -0.19}}, {"form": "interstitial, 2.9 Å from the plane", "such_places_per_nm2": 6.04, "r²SCAN": {"nearest_site_of_the_clean_cell_A": 2.29, "guest_to_neighbours_A": {"Si": [2.4, 2.43, 2.45, 2.46, 2.52, 2.67, 2.69, 2.81, 2.84, 2.88]}, "guest_Voronoi_volume_A3": 15.1, "largest_move_of_the_host_A": 0.11, "guest_Bader_charge_e": 0.17, "levels": [{"eV": 0.79, "filling": 0.0, "share_on_the_guest": 0.1, "share_within_3.2_A": 0.33}], "segregation_energy_eV": -0.13}}, {"form": "interstitial, 1.9 Å from the plane", "such_places_per_nm2": 6.04, "r²SCAN": {"nearest_site_of_the_clean_cell_A": 2.15, "guest_to_neighbours_A": {"Si": [2.29, 2.31, 2.33, 2.38, 2.38, 2.46]}, "guest_Voronoi_volume_A3": 16.8, "largest_move_of_the_host_A": 0.15, "guest_Bader_charge_e": -0.05, "levels": [{"eV": 0.83, "filling": 0.0, "share_on_the_guest": 0.07, "share_within_3.2_A": 0.21}], "segregation_energy_eV": -0.13}}, {"form": "interstitial, 2.6 Å from the plane", "such_places_per_nm2": 6.04, "r²SCAN": {"nearest_site_of_the_clean_cell_A": 2.24, "guest_to_neighbours_A": {"Si": [2.36, 2.4, 2.42, 2.5, 2.59, 2.6, 2.66, 2.73, 2.89]}, "guest_Voronoi_volume_A3": 15.1, "largest_move_of_the_host_A": 0.12, "guest_Bader_charge_e": 0.15, "levels": [{"eV": 0.8, "filling": 0.0, "share_on_the_guest": 0.09, "share_within_3.2_A": 0.32}], "segregation_energy_eV": -0.1}}], "lowest_form": {"segregation_energy_eV": {"r²SCAN": -0.48, "HSE06": -0.51, "DD-PBE0": -0.48, "PBEsol": -0.42}, "agreement": "The methods agree on the sign. In r²SCAN, HSE06, DD-PBE0 and PBEsol the boundary binds the guest. They span 0.09 eV, or 18% of the largest."}, "structure": {"about": "The lowest form at the boundary, relaxed in r²SCAN, in Å, from the guest outwards. The boundary is normal to z.", "cell": [[8.166, 6.087, 0.0], [-8.166, 6.087, 0.0], [0.0, 0.0, 29.277]], "atoms": "Cu 0.00 0.00 0.00; Si 0.00 -2.50 -0.01; Si 0.93 2.20 0.78; Si -0.93 2.20 -0.78; Si 2.31 0.31 1.13; Si -2.31 0.31 -1.14; Si 0.99 -1.47 1.90; Si -0.99 -1.47 -1.91; Si -3.23 0.31 1.11; Si 3.23 0.31 -1.12; Si -1.80 0.97 2.95; Si 1.80 0.97 -2.96; Si -0.43 -0.82 3.67; Si 0.43 -0.82 -3.68; Si -0.39 2.84 2.58; Si 0.39 2.84 -2.59; Si -1.82 -3.86 0.77; Si 1.82 -3.86 -0.78; Si 2.73 3.58 -0.03; Si -2.73 3.58 0.02; Si 2.35 -3.26 2.59; Si -2.35 -3.26 -2.60; Si 3.69 0.98 2.99; Si -3.69 0.98 -3.00; Si -4.50 -1.49 1.86; Si 4.50 -1.49 -1.87; Si -4.55 2.21 0.76; Si 4.54 2.21 -0.77; Si -3.10 -3.23 2.60; Si 3.10 -3.23 -2.61; Si -1.75 4.62 1.86; Si 1.75 4.62 -1.87; Si -1.74 -2.65 4.38; Si 1.74 -2.65 -4.39; Si 0.96 -0.22 5.49; Si -0.96 -0.22 -5.50; Si 2.33 1.57 4.85; Si -2.34 1.57 -4.86; Si 0.97 3.43 4.37; Si -0.97 3.43 -4.38; Si -3.12 1.57 4.84; Si 3.12 1.57 -4.85; Si 0.93 -5.12 2.96; Si -0.93 -5.12 -2.97; Si 5.03 -0.84 3.66; Si -5.03 -0.84 -3.67; Si 3.70 -2.65 4.37; Si -3.70 -2.65 -4.38; Si -0.39 -4.51 4.84; Si 0.39 -4.51 -4.85; Si 2.31 -2.04 6.16; Si -2.31 -2.04 -6.17; Si -5.88 -0.83 3.65; Si 5.88 -0.83 -3.66; Si -4.50 -0.23 5.48; Si 4.49 -0.23 -5.49; Si -3.14 -2.03 6.16; Si 3.13 -2.03 -6.17; Si -1.76 2.18 6.68; Si 1.76 2.18 -6.69; Si -0.39 0.38 7.33; Si 0.39 0.38 -7.34; Si -0.42 4.04 6.16; Si 0.41 4.04 -6.17; Si 7.69 0.34 1.10; Si -7.69 0.34 -1.11; Si 0.96 -3.91 6.68; Si -0.96 -3.91 -6.69; Si 3.69 2.18 6.68; Si -3.69 2.18 -6.69; Si -1.76 -1.43 7.97; Si 1.76 -1.43 -7.98; Si 6.40 -0.23 5.49; Si -6.40 -0.23 -5.50; Si 3.68 -1.43 7.97; Si -3.69 -1.43 -7.98; Si 5.05 0.38 7.33; Si -5.05 0.38 -7.34; Si -0.42 -3.29 8.49; Si 0.41 -3.29 -8.50; Si 2.31 2.79 8.49; Si -2.31 2.79 -8.50; Si 0.95 0.98 9.17; Si 0.96 4.66 7.97; Si -0.96 0.98 -9.18; Si -0.97 4.66 -7.98; Si -5.84 0.38 7.32; Si 5.84 0.38 -7.33; Si -3.14 2.79 8.49; Si 3.14 2.79 -8.50; Si 2.33 -0.82 9.81; Si -2.34 -0.82 -9.82; Si -4.49 0.98 9.17; Si 4.49 0.98 -9.18; Si -3.11 -0.82 9.81; Si 3.11 -0.82 -9.82; Si 0.98 -2.68 10.27; Si -0.98 -2.68 -10.28; Si -1.74 3.40 10.27; Si 1.74 3.40 -10.28; Si -0.43 1.59 10.99; Si 0.43 1.59 -11.00; Si -0.39 5.27 9.81; Si 0.38 5.27 -9.82; Si 6.40 0.98 9.17; Si -6.40 0.98 -9.18; Si -4.46 -2.68 10.27; Si 4.46 -2.68 -10.28; Si -1.78 -0.22 11.69; Si 1.78 -0.22 -11.70; Si 5.02 1.58 10.99; Si -5.02 1.58 -11.00; Si -0.38 -2.09 12.06; Si 3.66 -0.22 11.68; Si 0.38 -2.09 -12.07; Si -3.67 -0.22 -11.69; Si -5.87 1.58 10.99; Si 5.87 1.58 -11.00; Si 2.34 3.99 12.06; Si -2.34 3.99 -12.07; Si 0.97 2.23 12.77; Si -0.97 2.23 -12.78; Si 5.06 -2.09 12.05; Si -5.07 -2.09 -12.06; Si -1.75 -3.86 12.77; Si 1.75 -3.86 -12.78; Si -4.47 2.23 12.77; Si 2.24 0.43 13.53; Si 4.47 2.23 -12.78; Si -2.25 0.43 -13.54; Si -7.23 -0.22 11.68; Si 7.22 -0.22 -11.69; Si -3.20 0.43 13.53; Si 3.20 0.43 -13.54; Si 0.91 -1.46 13.87; Si -0.91 -1.46 -13.88; Si -0.48 -5.66 13.53; Si -4.53 -1.46 13.88; Si 4.53 -1.46 -13.89; Si 0.48 -5.66 -13.54; Si -1.81 4.63 13.87; Si 1.81 4.63 -13.88; Si 0.00 3.25 14.63; Si 2.72 -2.84 14.63; Si -2.72 -2.84 14.63"}, "run_times": ["relaxations with the learned potential PET-MAD, which propose the guest's sites, 2 runs (144 to 216 atoms): 183 to 201 s each on 16 vCPUs (AMD EPYC).", "r²SCAN relaxation, 58 runs (144 to 217 atoms): 59 to 481 s each on 8 vCPUs (AMD EPYC).", "drawing starts for a learned potential, 2 runs (144 to 216 atoms): 4 s each on 4 vCPUs (AMD EPYC, Intel Xeon).", "relaxations with a learned potential, and not DFT, 2 runs (145 to 217 atoms): 7 to 27 s each on one shared H100.", "r²SCAN single point, with a search for lower electronic states, in the DFT code, 2 runs (216 to 217 atoms): 15 to 22 s each on one H200.", "r²SCAN single point, with a search for lower electronic states, in the DFT code, 8 runs (144 to 145 atoms): 203 to 402 s each on 8 vCPUs (AMD EPYC).", "r²SCAN band edges of the perfect crystal (2 atoms): 3 s on 16 vCPUs (AMD EPYC).", "HSE06 stresses of the perfect crystal, for its lattice, in the DFT code (2 atoms): 7 s on 16 vCPUs (AMD EPYC).", "HSE06 single point, with a search for lower electronic states, in the DFT code, 3 runs (144 to 145 atoms): 23 to 30 s each on one H200.", "HSE06 band edges of the perfect crystal (2 atoms): 5 s on 16 vCPUs (AMD EPYC).", "r²SCAN electronic permittivity of the perfect crystal (2 atoms): 3 s on 16 vCPUs (AMD EPYC).", "DD-PBE0 stresses of the perfect crystal, for its lattice, in the DFT code (2 atoms): 12 s on 16 vCPUs (AMD EPYC).", "DD-PBE0 single point, with a search for lower electronic states, in the DFT code, 3 runs (144 to 145 atoms): 23 to 26 s each on one H200.", "DD-PBE0 band edges of the perfect crystal (2 atoms): 5 s on 16 vCPUs (AMD EPYC).", "PBEsol stresses of the perfect crystal, for its lattice, in the DFT code (2 atoms): 3 s on 16 vCPUs (AMD EPYC).", "PBEsol single point, with a search for lower electronic states, in the DFT code, 3 runs (144 to 145 atoms): 129 to 185 s each on 8 vCPUs (AMD EPYC).", "PBEsol band edges of the perfect crystal (2 atoms): 4 s on 16 vCPUs (AMD EPYC).", "r²SCAN single point, with a search for lower electronic states, in the DFT code, in which at least one calculation stopped for want of memory, 5 runs: 320 to 394 s each on 8 vCPUs (AMD EPYC).", "r²SCAN single point, with a search for lower electronic states, in the DFT code, 5 runs (145 atoms): 173 to 258 s each on 16 vCPUs (AMD EPYC)."]}